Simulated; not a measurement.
{"material": "Pm-3m HfRu(100) on Pmmn Cu₃Sn(001)", "family": "joints between two conductors", "design": {"substrate": "Cu3Sn", "film": "HfRu", "fit": 1}, "method": "One abrupt interface between two stoichiometric slabs in vacuum, at 0 K, with the film strained to the substrate. Indices are on the axes of each space group's standard setting. Each crystal was relaxed beforehand in r²SCAN+rVV10 in VASP. The learned potential PET-MAD ranked its faces and endings, and with D3 chose the arrangement, and but for magnetic metals and some other magnets set the film's thinning and inner displacements and each slab's far face, which DFT holds as they are. r²SCAN+rVV10 in our DFT code (PAW, 480 eV, dipole correction) relaxed up to 6 Å on each side of the interface, and the same atoms of each slab alone, for up to three pairs of endings. The values are those of the pair with the highest work of separation less the cost of its two cuts, which is the potential's less what the bare slabs gain in DFT.", "check_against_measurements": {"summary": "The works were compared with published values for 30 pairs. The 6 pairs of solid elements, whose values rest on estimated surface energies, were 0.27 J/m² off (root mean square), but the 24 of a metal on a carbide, nitride or boride, mostly measured as liquid drops and then raised by 28% (the median by which the solid metals' calculated surface energies exceed their liquids' measured surface tensions), were 1.3 J/m² too high on average, and their differences hardly beat predicting none (1.15 against 1.26 J/m²). The work functions of 41 faces, nearly all of elements, were 0.31 eV off, and 0.11 eV too low on average. Works between other compounds, and the distance, are unchecked. About a fifth of the library was added after this comparison: most of its magnets, ordered alloys and semimetals, every crystal of over 24 atoms, and those with Pr, Nd or a noble gas.", "properties": {"work of separation": {"bar": "missed, with an error in a change of 1.18 J/m², against a bar of 0.45 and 1.44 for predicting no change", "least_change_taken_as_resolved": "1.45 J/m²"}, "contact potential": {"bar": "missed, with an error in a change of 0.41 eV, against a bar of 0.30 and 0.82 for predicting no change", "least_change_taken_as_resolved": "0.45 eV"}}}, "warnings": ["Nothing tests how far the two crystals would react in time, or whether this interface could be grown. Other faces, endings or oxygen contents can give very different values."], "caution": "Some of these results are doubtful; see the notes after them.", "substrate": {"formula": "Cu3Sn", "space_group": "Pmmn", "lattice_lengths_A": [4.282, 5.459, 4.757], "face": "(001)", "cells_in_the_ending": 1, "outer_planes_before_relaxing": "CuSn, Cu₂ at 0.9 Å, Cu₂ at 2.4 Å", "on_the_relaxed_bare_face": "each element's outermost atom lies at a depth of 0.0 Å for Sn and 0.5 Å for Cu", "bare_work_function_eV": 4.6}, "film": {"formula": "HfRu", "space_group": "Pm-3m", "lattice_lengths_A": [3.219, 3.219, 3.219], "face": "(100)", "cells_in_the_ending": 1, "outer_planes_before_relaxing": "Ru, Hf at 1.6 Å", "on_the_relaxed_bare_face": "each element's outermost atom lies at a depth of 0.0 Å for Ru and 1.3 Å for Hf", "note": "The lattice lengths are the unstrained crystal's, and the bare levels the strained film's.", "bare_work_function_eV": 3.92}, "fit": "7 cells of HfRu(100) on 3 of Cu₃Sn(001), with [021] along [110], in 70.1 Å² and 128 atoms; the film is strained by +1.1% and −4.4% in the plane and +1.3% along its normal", "values": {"work_of_separation_J_per_m2": 3.52, "shortest_distance_across_A": 2.54, "contact_potential_eV": -0.68}, "standard_errors": {}, "definitions": {"work_of_separation_J_per_m2": "The energy to part the interface into two relaxed slabs, with the film still strained.", "shortest_distance_across_A": "The shortest distance between an atom of the substrate and one of the film.", "contact_potential_eV": "The film's work function less the substrate's, on the bare faces that join."}, "search": ["the learned potential PET-MAD, with D3's dispersion, relaxed 32 placings of 2 pairs of endings, and has a work of separation of 3.87 J/m² for this one", "Cu₃Sn ends, before relaxing and in one cell of its face, in CuSn, Cu₂ at 0.9 Å, Cu₂ at 2.4 Å", "HfRu ends, before relaxing and in one cell of its face, in Ru, Hf at 1.6 Å"], "other_endings": ["in the same DFT with HfRu ending in Hf, Ru at 1.6 Å, which ranks 0.35 J/m² behind: contact potential −0.09 eV and work of separation 3.15 J/m², with a bare work function of 4.51 eV for HfRu and Hf–Cu nearest across (its joined cell's furthest atom, of Cu, moved 1.50 Å; less sure, for a rearranged joined cell)"], "bonding": "shortest distance across 2.54 Å (Ru–Cu, the film's atom first); contacts within 1.17 times their covalent radii and 0.7 Å of both atoms' shortest: Ru–Cu 31.4 per nm² at 2.54–3.07 Å, Ru–Sn 17.1 per nm² at 2.60–2.88 Å, Hf–Cu 5.7 per nm² at 2.91–3.15 Å, Hf–Sn 4.3 per nm² at 3.13–3.16 Å", "structure": {"cell_A": [[4.282, 5.459, 0.0], [-8.564, 5.459, 0.0], [0.0, 0.0, 40.32]], "symbols": "Sn Cu Cu Cu Cu Cu Cu Sn Sn Cu Cu Cu Cu Cu Cu Sn Sn Cu Cu Cu Cu Cu Cu Sn Sn Cu Cu Cu Cu Cu Cu Sn Sn Cu Cu Cu Cu Cu Cu Sn Sn Cu Cu Cu Cu Cu Cu Sn Sn Cu Cu Cu Cu Cu Cu Sn Sn Cu Cu Cu Cu Cu Cu Sn Sn Cu Cu Cu Cu Cu Cu Sn Hf Ru Hf Ru Hf Ru Hf Ru Hf Ru Hf Ru Hf Ru Hf Ru Hf Ru Hf Ru Hf Ru Hf Ru Hf Ru Hf Ru Hf Ru Hf Ru Hf Ru Hf Ru Hf Ru Hf Ru Hf Ru Hf Ru Hf Ru Hf Ru Hf Ru Hf Ru Hf Ru Hf Ru", "substrate_atoms": 72, "positions_from_the_learned_potential_A": [[-2.14, 5.46, 7.2], [-2.14, 8.19, 7.6], [-4.28, 9.53, 8.12], [-4.28, 6.85, 8.12], [-6.42, 4.15, 9.64], [-2.14, 6.77, 9.64], [-4.28, 5.46, 10.27], [-4.28, 8.19, 10.5], [-2.14, 5.46, 12.0], [-2.14, 8.19, 12.19], [-4.28, 9.54, 12.88], [-4.28, 6.84, 12.88], [-6.42, 4.11, 14.37], [-2.14, 6.81, 14.37], [-4.29, 5.45, 15.06], [-4.35, 8.16, 15.16], [-2.13, 5.25, 16.65], [-2.13, 8.18, 16.59], [-4.11, 9.52, 17.31], [-4.12, 6.9, 17.56], [-2.15, 8.8, 18.94], [-2.53, 4.9, 19.1], [-4.53, 4.17, 20.31], [-3.96, 7.33, 20.14], [-6.42, 5.46, 7.2], [-6.42, 8.19, 7.6], [-0.0, 4.07, 8.12], [0.0, 1.39, 8.12], [2.14, 4.15, 9.64], [-6.42, 6.77, 9.64], [-0.0, 0.0, 10.27], [0.0, 2.73, 10.5], [-6.42, 5.46, 12.0], [2.14, 2.73, 12.19], [0.0, 4.08, 12.88], [0.0, 1.38, 12.88], [2.14, 4.11, 14.37], [-6.42, 6.81, 14.37], [4.22, 5.47, 15.02], [0.01, 2.75, 15.36], [-6.46, 5.65, 16.67], [1.74, 2.79, 17.49], [-1.04, 2.97, 17.8], [0.03, 0.89, 18.61], [3.07, 4.18, 19.15], [-5.87, 5.86, 19.09], [-3.41, 10.36, 20.37], [1.38, 2.58, 20.17], [2.14, 5.46, 7.2], [-2.14, 2.73, 7.6], [-4.28, 4.07, 8.12], [0.0, 6.85, 8.12], [-2.14, 4.15, 9.64], [2.14, 6.77, 9.64], [-0.0, 5.46, 10.27], [-4.28, 2.73, 10.5], [2.14, 5.46, 12.0], [-2.14, 2.73, 12.19], [-4.28, 4.08, 12.88], [0.0, 6.84, 12.88], [-2.14, 4.11, 14.37], [2.14, 6.81, 14.37], [0.07, 5.48, 15.06], [-4.21, 2.75, 15.23], [2.2, 5.77, 17.01], [-3.1, 2.47, 19.04], [-4.43, 4.11, 17.62], [-0.27, 6.84, 17.49], [-1.29, 3.26, 20.34], [2.22, 6.04, 20.31], [0.45, 4.72, 18.81], [-0.79, 6.6, 20.17], [-4.54, 4.21, 33.12], [-2.1, 8.49, 31.53], [-4.55, 4.2, 29.83], [-2.1, 8.49, 28.21], [-4.55, 4.2, 26.55], [-2.1, 8.49, 24.96], [-4.54, 4.21, 23.24], [-2.1, 8.47, 21.72], [-7.6, 4.99, 33.12], [-5.16, 9.27, 31.53], [-7.61, 4.98, 29.83], [-5.16, 9.27, 28.21], [-7.61, 4.98, 26.56], [-5.16, 9.26, 24.98], [-7.61, 4.95, 23.27], [-5.22, 9.24, 21.76], [2.18, 5.77, 33.12], [0.35, 4.59, 31.53], [2.18, 5.76, 29.83], [0.35, 4.59, 28.21], [2.18, 5.76, 26.56], [0.35, 4.6, 24.97], [2.17, 5.76, 23.29], [0.39, 4.63, 21.73], [-0.87, 6.55, 33.12], [-2.71, 5.37, 31.53], [-0.88, 6.54, 29.83], [-2.71, 5.37, 28.21], [-0.88, 6.55, 26.56], [-2.71, 5.37, 24.96], [-0.87, 6.56, 23.28], [-2.68, 5.38, 21.72], [-3.93, 7.33, 33.12], [-5.77, 6.15, 31.53], [-3.94, 7.32, 29.83], [-5.77, 6.15, 28.21], [-3.93, 7.32, 26.56], [-5.77, 6.14, 24.97], [-3.94, 7.31, 23.26], [-5.8, 6.14, 21.74], [1.57, 2.65, 33.12], [-0.26, 1.47, 31.53], [1.57, 2.64, 29.83], [-0.27, 1.47, 28.21], [1.57, 2.64, 26.57], [-0.27, 1.46, 24.98], [1.57, 2.63, 23.31], [-0.25, 1.41, 21.85], [-1.49, 3.43, 33.12], [-3.32, 2.25, 31.53], [-1.49, 3.42, 29.83], [-3.33, 2.25, 28.21], [-1.49, 3.42, 26.55], [-3.32, 2.26, 24.97], [-1.46, 3.44, 23.25], [-3.3, 2.3, 21.8]], "relaxed_positions_A": [[-2.14, 5.46, 7.2], [-2.14, 8.19, 7.6], [-4.28, 9.53, 8.12], [-4.28, 6.85, 8.12], [-6.42, 4.15, 9.64], [-2.14, 6.77, 9.64], [-4.28, 5.46, 10.27], [-4.28, 8.19, 10.5], [-2.14, 5.46, 12.0], [-2.14, 8.19, 12.19], [-4.28, 9.54, 12.88], [-4.28, 6.84, 12.88], [-6.42, 4.11, 14.37], [-2.14, 6.81, 14.37], [-4.27, 5.46, 15.07], [-4.36, 8.17, 15.23], [-2.05, 5.21, 16.69], [-2.1, 8.11, 16.61], [-4.03, 9.36, 17.51], [-4.09, 6.8, 17.56], [-2.03, 8.73, 18.98], [-2.64, 5.04, 19.14], [-4.58, 4.26, 20.38], [-3.99, 7.41, 20.13], [-6.42, 5.46, 7.2], [-6.42, 8.19, 7.6], [0.0, 4.07, 8.12], [0.0, 1.39, 8.12], [2.14, 4.15, 9.64], [-6.42, 6.77, 9.64], [-0.0, 0.0, 10.27], [0.0, 2.73, 10.5], [-6.42, 5.46, 12.0], [2.14, 2.73, 12.19], [0.0, 4.08, 12.88], [0.0, 1.38, 12.88], [2.14, 4.11, 14.37], [-6.42, 6.81, 14.37], [4.23, 5.45, 15.0], [-0.01, 2.73, 15.43], [-6.49, 5.59, 16.67], [1.7, 2.74, 17.53], [-1.08, 2.91, 17.89], [0.04, 0.83, 18.52], [2.98, 4.23, 19.2], [-5.9, 5.91, 19.1], [-3.43, 10.35, 20.35], [1.33, 2.56, 20.19], [2.14, 5.46, 7.2], [-2.14, 2.73, 7.6], [-4.28, 4.07, 8.12], [0.0, 6.85, 8.12], [-2.14, 4.15, 9.64], [2.14, 6.77, 9.64], [-0.0, 5.46, 10.27], [-4.28, 2.73, 10.5], [2.14, 5.46, 12.0], [-2.14, 2.73, 12.19], [-4.28, 4.08, 12.88], [0.0, 6.84, 12.88], [-2.14, 4.11, 14.37], [2.14, 6.81, 14.37], [0.06, 5.47, 15.02], [-4.2, 2.75, 15.25], [2.21, 5.56, 16.93], [-3.22, 2.62, 19.09], [-4.43, 4.15, 17.59], [-0.16, 6.81, 17.49], [-1.34, 3.35, 20.36], [2.2, 6.2, 20.2], [0.44, 4.7, 18.83], [-0.79, 6.6, 20.19], [-4.56, 4.23, 33.14], [-2.11, 8.51, 31.55], [-4.56, 4.23, 29.86], [-2.12, 8.52, 28.23], [-4.56, 4.23, 26.57], [-2.12, 8.52, 24.99], [-4.56, 4.25, 23.28], [-2.12, 8.5, 21.77], [-7.62, 5.01, 33.14], [-5.17, 9.29, 31.55], [-7.62, 5.01, 29.86], [-5.18, 9.3, 28.23], [-7.62, 5.0, 26.57], [-5.18, 9.29, 25.0], [-7.64, 4.98, 23.29], [-5.26, 9.28, 21.8], [2.17, 5.79, 33.14], [0.33, 4.62, 31.55], [2.17, 5.79, 29.86], [0.33, 4.62, 28.23], [2.17, 5.79, 26.59], [0.33, 4.62, 25.0], [2.15, 5.79, 23.32], [0.38, 4.66, 21.77], [-0.89, 6.57, 33.14], [-2.73, 5.4, 31.55], [-0.89, 6.57, 29.86], [-2.73, 5.4, 28.23], [-0.89, 6.57, 26.58], [-2.73, 5.4, 24.99], [-0.89, 6.58, 23.32], [-2.69, 5.42, 21.77], [-3.95, 7.35, 33.14], [-5.78, 6.18, 31.55], [-3.95, 7.35, 29.86], [-5.79, 6.18, 28.23], [-3.95, 7.34, 26.58], [-5.79, 6.17, 24.99], [-3.96, 7.34, 23.29], [-5.82, 6.18, 21.78], [1.56, 2.67, 33.14], [-0.28, 1.5, 31.55], [1.56, 2.67, 29.86], [-0.28, 1.5, 28.23], [1.55, 2.66, 26.59], [-0.28, 1.49, 25.01], [1.54, 2.65, 23.34], [-0.31, 1.43, 21.87], [-1.5, 3.45, 33.14], [-3.34, 2.28, 31.55], [-1.5, 3.45, 29.86], [-3.34, 2.28, 28.23], [-1.51, 3.45, 26.58], [-3.34, 2.29, 25.0], [-1.48, 3.47, 23.29], [-3.32, 2.34, 21.84]], "largest_force_eV_per_A": 0.045}, "notes_on_the_results": {"warnings": ["The joined cell has rearranged, moving an atom of Cu in Cu₃Sn by 2.4 Å, and another search could end elsewhere."]}, "run_times": ["structure search with the learned potential PET-MAD and D3 (128 atoms): 220 s on 16 vCPUs (Intel Xeon).", "r²SCAN+rVV10 relaxation of a slab in our DFT code, 5 runs (56 to 128 atoms): 76 to 497 s each on 16 vCPUs (AMD EPYC, Intel Xeon).", "r²SCAN+rVV10 single point of a slab in our DFT code, 2 runs (128 atoms): 582 to 719 s each on 60 vCPUs (Intel Xeon).", "r²SCAN+rVV10 single point of a slab in our DFT code, 3 runs (56 to 72 atoms): 75 to 187 s each on 16 vCPUs (AMD EPYC, Intel Xeon)."]}